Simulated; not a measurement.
{"formula": "KF", "space_group": "Fm-3m", "property": "the elastic constants, and the bulk, shear and Young's moduli", "method": {"name": "small strains, starting from the crystal as relaxed in PBE", "program": "our DFT code", "run_in": "PBE", "as_run": ["Our DFT code strained the relaxed crystal, in PBE."], "in_general": "The cell is strained slightly along each independent direction, its atoms are relaxed, and the elastic constants are read from the stresses, in the ground state's own method and magnetic order. The moduli are Hill's means for a dense polycrystal at 0 K. They say how a perfect crystal gives at first, and nothing of when it yields or breaks. Our DFT code, VASP or ABINIT gives the forces and stresses, and our own scripts fit the constants to them. Outside our DFT code they also relax the atoms, and they correct VASP's stress for its cutoff."}, "notes": ["Our DFT code strained the relaxed crystal, in PBE."], "values": {"bulk_modulus_in_GPa": 29, "shear_modulus_in_GPa": 17, "Young's_modulus_in_GPa": 42}, "structure": {"cell": {"a": 5.421}, "sites": [["K", "4a", 0, 0, 0], ["F", "4b", 0.5, 0.5, 0.5]], "relaxed_in": "PBE", "starting_structure": "a measured one from the Crystallography Open Database"}, "notes_on_the_results": {"notes": ["Elastic constants in GPa (atoms relaxed under strains of about 1%): C₁₁ = 58.9, C₁₂ = 14.1, C₄₄ = 13.6.", "A polycrystal, by Hill's mean: bulk modulus 29.0 GPa, shear modulus 16.7 GPa, Young's modulus 42.0 GPa, Poisson's ratio 0.26."]}, "run_times": {"this_calculation": ["Our DFT code, PBE relaxation in a fixed cell for the elastic constants, 2 runs (2 atoms, 432 k-points, 1 step): 1 s each on 4 vCPUs (Intel Xeon)."]}}